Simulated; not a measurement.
{"formula": "Mg3NiRh2Sn3", "space_group": "P-62m", "property": "Bader charges", "method": {"name": "r²SCAN, with Bader's analysis of the density", "program": "our DFT code", "known_error": "In our tests on over 100 crystals, our DFT code's and VASP's mean charges of an element differed by 0.01 e in the median, and by about 0.3 e at most, in perchlorates, where our DFT code's match a calculation with all the electrons."}, "notes": ["A Bader charge is not an oxidation state: in a salt it's usually smaller, and in an alloy it also counts how the atoms share the space.", "Our own script averages the atoms' charges, and gives any maximum of the density on a bond between two like atoms of a non-metal or metalloid to those atoms.", "Electrons between the atoms, as in an electride, count as an atom's unless the density has a maximum there.", "The values leave out spin–orbit coupling."], "structure": {"cell": {"a": 7.422, "c": 3.311}, "sites": [["Mg", "3f", 0.3895, 0, 0], ["Ni", "1a", 0, 0, 0], ["Rh", "2d", "1/3", "2/3", 0.5], ["Sn", "3g", 0.7249, 0, 0.5]], "relaxed_in": "r²SCAN", "starting_structure": "a calculated one from the Alexandria database"}, "values": {"mean_charges_e": {"Mg": 1.59, "Ni": -0.87, "Rh": -1.65, "Sn": -0.2}, "mean_basin_volumes_Å3": {"Mg": 5.9, "Ni": 16.8, "Rh": 26.6, "Sn": 23.4}}, "ground_state": {"method": "r²SCAN", "program": "our DFT code", "energy_above_hull_meV_per_atom": 46, "magnetic_order": "none"}, "run_times": {"this_property": ["Our DFT code, r²SCAN single point with Bader charges (9 atoms, 735 k-points): 43 s on 4 vCPUs (AMD EPYC)."]}}